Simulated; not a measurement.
{"formula": "SrHfO3", "space_group": "Pnma", "property": "relaxed structure and ground state", "method": {"name": "r²SCAN+D4", "program": "dft", "in_general": "The crystal is relaxed with density functional theory in a plane-wave PAW code, using r²SCAN+D4, with spin. That is r²SCAN, a meta-GGA functional, with the D4 correction for dispersion forces. DFT starts from a learned potential's guess (PET-MAD or PET-OMat) where that lies near the starting structure, and from the starting structure too where the guess goes far. A few collinear magnetic orders are tried wherever a moment survives, and the relaxation keeps the starting symmetry unless such an order lowers it. All this is at 0 K, for perfectly ordered crystals, without zero-point energy, spin–orbit coupling or a Hubbard U. D4 adds an attraction between pairs of atoms, whose strength goes by their elements, their numbers of neighbours and their estimated charges, and a term for triples. For many elements the pairs' strength can change abruptly with the number of neighbours, which put steps of up to 40 meV per atom in the energies of their measured crystals as we scaled the cells. Such steps turned up with Be, Na, Mg, K, Ca, Cr, Mn, Fe, Co, Ni, Rb, Sr, Tc, Ru, Pd, In, Sn, Cs, Ba, Eu, Re, Os, Tl and Pb, though seldom with some of them. Smaller ones, of up to about 7 meV per atom, also turned up with some of the other elements, most often Mo and W."}, "notes": ["The dispersion term of r²SCAN+D4 can change abruptly with an atom's number of neighbours. As we scaled measured crystals' cells, this put steps of up to 14 meV per atom in the energies of some with Sr. We didn't check this crystal or its elements' references for such a step. One could make its cell and energy wrong."], "values": {"volume_Å3_per_atom": 13.58, "density_g_per_cm3": 7.68, "formation_energy_eV_per_atom": -3.698, "band_gap_eV": 4.79, "least_direct_gap_eV": 4.79, "magnetic_order": "none"}, "structure": {"cell": {"a": 5.788, "b": 8.15, "c": 5.758}, "sites": [["Sr", "4c", 0.0267, 0.25, 0.4943], ["Hf", "4a", 0, 0, 0], ["O", "4c", 0.4846, 0.25, 0.57], ["O", "8d", 0.2171, 0.5368, 0.717]], "relaxed_in": "r²SCAN+D4", "starting_structure": "a calculated one from the Materials Project", "before_relaxation": {"space_group": "Pnma", "cell": {"a": 5.777, "b": 8.141, "c": 5.761}, "sites": [["Sr", "4c", 0.0244, 0.25, 0.4948], ["Hf", "4a", 0, 0, 0], ["O", "4c", 0.4866, 0.25, 0.5663], ["O", "8d", 0.2193, 0.5348, 0.7193]]}}, "notes_on_the_results": {"notes": ["Relaxed SrHfO₃: space group Pnma, 20 atoms in the primitive cell, 13.58 Å³ per atom, 7.68 g/cm³", "Neighbours: Sr has 10 O at 2.52 to 3.26 Å [2 more O at 3.38 Å]. Hf has 6 O at 2.08 Å [HfO₆ octahedron]. O1 has 2 Hf at 2.08 Å (157° apart) and 4 Sr (2 at 2.52 to 2.69 and 2 at 3.17 to 3.26 Å). O2 has 2 Hf at 2.08 Å (158° apart) and 3 Sr (1 at 2.55, 1 at 2.79 and 1 at 2.88 Å). The shortest Sr–Hf distance is 3.41 Å.", "Formation energy: −3.698 eV per atom, from fcc Sr (space group Fm-3m, ferromagnetic in r²SCAN+D4, unlike the real metal; the moments lower it by about 8 meV per atom), hcp Hf (space group P6_3/mmc) and O₂ molecules.", "Magnetism: no moments survive from a start with parallel spins.", "Band gap (r²SCAN+D4): 4.79 eV, direct, at Γ."]}, "run_times": {"this_calculation": ["r²SCAN+D4 single point, 2 runs (20 atoms): 14 s (36 k-points, spin-polarised) and 25 s (150 k-points) on 4 vCPUs (AMD EPYC).", "r²SCAN+D4 relaxation (20 atoms, 36 k-points, 4 steps): 12 s on 4 vCPUs (AMD EPYC).", "r²SCAN+D4 single point with band energies (20 atoms, 36 k-points, bands at 72 k-points): 15 s on 16 vCPUs (Intel Xeon).", "r²SCAN+D4 single point with band energies (20 atoms, 36 k-points, bands at 11 k-points): 13 s on 4 vCPUs (AMD EPYC).", "Together these used 8.3 vCPU-minutes."]}}